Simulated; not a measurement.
{"formula": "La2Y3Ni2", "space_group": "C2/m", "property": "Bader charges", "method": {"name": "r²SCAN, with Bader's analysis of the density", "program": "our DFT code", "known_error": "In our tests on over 100 crystals, our DFT code's and VASP's mean charges of an element differed by 0.01 e in the median, and by about 0.3 e at most, in perchlorates, where our DFT code's match a calculation with all the electrons."}, "notes": ["Sites are numbered by element in the order of the structure's list, and are given only where an element's atoms differ by 0.05 e or more.", "A Bader charge is not an oxidation state: in a salt it's usually smaller, and in an alloy it also counts how the atoms share the space.", "Our own script averages the atoms' charges, and gives any maximum of the density on a bond between two like atoms of a non-metal or metalloid to those atoms.", "Electrons between the atoms, as in an electride, count as an atom's unless the density has a maximum there."], "caution": "The crystal's structure or ground state is in some doubt; see the notes after the results.", "structure": {"cell": {"a": 12.526, "b": 3.647, "c": 9.244, "beta": 115.44}, "sites": [["La", "4i", 0.328, 0, 0.1944], ["Y", "2a", 0, 0, 0], ["Y", "4i", 0.1174, 0, 0.4235], ["Ni", "4i", 0.3298, 0, 0.7605]], "relaxed_in": "r²SCAN", "starting_structure": "a calculated one from the Alexandria database"}, "values": {"mean_charges_e": {"La": 0.52, "Y": 1.05, "Ni": -2.1}, "charges_of_unlike_sites_e": {"Y1": 1.22, "Y2": 0.97}, "mean_basin_volumes_Å3": {"La": 31.4, "Y": 22.9, "Ni": 29.5}}, "ground_state": {"method": "r²SCAN", "program": "our DFT code", "energy_above_hull_meV_per_atom": 30, "magnetic_order": "ferromagnetic"}, "notes_on_the_results": {"notes": ["The remaining notes are on the crystal's structure and ground state.", "DFT often gives a metal weak moments that the real one lacks, so this one's may not be real."]}, "run_times": {"this_property": ["Our DFT code, r²SCAN single point with Bader charges, 2 runs (7 atoms, 480 k-points, spin-polarised): 53 to 86 s each on 16 vCPUs (AMD EPYC)."]}}